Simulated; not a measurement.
{"step": "AlH3(N(CH3)3)* → AlH3* + N(CH3)3*", "covered_by": "Br*, 10 in the cell, or 7.2 a nm²", "face": "Al₃Ta(110)", "about": "Part of a network of reactions for the thermal atomic layer deposition of Al3Ta on itself. The slab was cut from the crystal at rev-vdW-DF2's lattice (a = 3.846, c = 8.550 Å), and is 8.1 Å thick, with its lowest 57% of atoms held and Al outermost. In rev-vdW-DF2 it had the lowest surface energy of 23 endings of 9 low-index faces that aren't polar, each in its smallest cell, at chemical potentials midway between those of the film's equilibria with its two neighbouring solids. In rev-vdW-DF2's tests of this slab with Cl, CO and an adatom, a finer k-mesh than the energies' moved an energy of adsorption by up to 0.01 eV (0.7%), a wider cell (where the site was the same) by 0.01 eV (0.6%), and more held layers by 0.04 eV (2.3%), where the percentages are of those energies' mean size.", "method": "Plane-wave PAW DFT in our DFT code. rev-vdW-DF2 made the structures and vibrations, from starts that learned potentials proposed, and r²SCAN+rVV10, optB88-vdW and RPBE are single points on those structures. optB88-vdW is close kin to rev-vdW-DF2, so their agreement shows little. RPBE has no dispersion, so it binds large fragments too weakly, to the slab and to each other. A star marks what is adsorbed. Energies are electronic, with no zero-point energy unless they say so. PET-MAD ran with D3 dispersion. The slab is Al66Ta18, with its lowest 48 atoms held, in a cell of 1.40 nm² by 27.5 Å, with a dipole correction. Its k-mesh is 2×2 shifted for structures and 3×3 for energies, which are extrapolated from a Gaussian smearing of 0.2 eV. Each energy had a search for lower electronic states. rev-vdW-DF2's also tested for a magnet, and the other methods have spin only where it found one. In a bond or a structure the slab's atoms are marked (s) and the layer's (l), and z is from the slab's highest atom under the layer alone. Atoms count as bonded within 1.22 times the sum of their covalent radii plus 0.1 Å, and hollows of different stacking aren't told apart. Wavenumbers are with the slab held still, so by the reduced mass the stretch of a bond to one of its atoms is too low, by up to about half where that atom is much the lighter. The layer is held still too, so the stretch of a heavy atom's bond to one of its light atoms can be several times too low. The layer's copies are spectators, and whatever the equation names is added to them. Every structure has that same count, which stay whole on the slab but are arranged anew, and its energy is taken against the layer alone, as its own search arranged it, which needn't be the lowest way. What is added can squeeze the spectators into the rest of a small cell, which can cost more than on a wide face at this coverage. Only a metal atom that is added, bare or in a complex, may bond to spectators, and not if one of its ligands is their like. Any other bond to one counts as another species, and so as another step. Whether such a layer would form, or last at a process's temperature, isn't tested here. Each reactant and product is at its lowest found, in a cell of its own with the whole layer. But AlH3(N(CH3)3)* was sought by landing the free molecule, so a lower form may lie behind a barrier. A path may pass through such a form, and the values still count from the given one.", "the_layer_alone_in_rev-vdW-DF2": {"copies_by_their_bonds": {"Br to 2 Al": 8, "Br to 2 Al and 1 Ta": 1, "Br to 1 Al": 1}, "it_rebuilds_the_face": "It moves atoms of the slab by up to about 1.6 Å."}, "search": "The learned potential PET-MAD began 36 scans and 80 guesses with the bonds half made, tried tops in 96 further arrangements of the spectators, and refined the lowest. DFT tried 1 of its lowest paths, and a lower one may exist. Moves between sites, of the spectators too, are taken to be faster than the step.", "known_errors": ["Against 15 barriers of small molecules on Ru, Rh, Ir and NiAl, derived from measurements (three are those of functionals that match molecular beams, one of them RPBE), the mean absolute error was 0.41 eV (46% of the mean size) in rev-vdW-DF2, 0.50 (55%) in r²SCAN+rVV10, 0.35 (39%) in optB88-vdW and 0.16 (18%) in RPBE. On average rev-vdW-DF2 put the 7 from the gas 0.56 eV (77%) too low, the 5 splittings on the surface 0.29 eV (31%) too low and the 3 recombinations 0.28 eV (22%) too high. In rev-vdW-DF2, 29 differences between them of over 0.2 eV (0.87 on average) were 58% off, and 86% had the right sign. So rev-vdW-DF2 missed our pass mark (0.2 eV and 25%, with differences under 50% off and 85% right in sign). RPBE met it. Trends between faces are barely tested. No measured case had a halogen, a precursor or a large ligand, or was on Mo or a silicide.", "In all 26 whole reactions that were checked against tabulated enthalpies (of metal halides, carbonyls and RuO₄), all four methods put the way from the gaseous precursor to the film too far uphill, by a mean 1.6 to 1.9 eV a molecule (47% to 57% of the mean size). Their spread doesn't show this error, and how it's shared among the steps is unknown.", "That check is of clean faces. Among spectators only two values were checked, water's binding among O on Ru and CO's barrier to burning among O on Rh (with 0.44 of a layer, against the measured 0.5), and the mean absolute error was 0.18 eV (20% of the mean size) in rev-vdW-DF2, 0.33 (37%) in r²SCAN+rVV10, 0.18 (21%) in optB88-vdW and 0.27 (30%) in RPBE. These are too few for a pass.", "A lower arrangement may exist. A fragment that is no step's reactant has seldom had such a start.", "Of 161 random states and tops on covered faces, a search twice as long from another seed found one lower by over 0.1 eV for 29 (18%), by 1.12 eV at most, and only a higher one for 25. It found one for 1 of the 2 that had none.", "In 14 random cases with no spin in the narrower cells, VASP's r²SCAN+rVV10 gave the saddles' heights over their two ends within 0.008 eV of this program's on average (1.0% of their mean size), and 0.04 eV at worst."], "outcome": "The top is a saddle that was converged on DFT's forces, with a negative curvature along its mode. DFT relaxations from its two sides gave the structures before and after it. Those could stop at 0.05 eV/Å, so either may be a shelf and no true minimum. The saddle's mode hardly changes the reacting Al–N distance, so it's mainly another motion, such as a turn, a slide or an approach to the slab.", "top_above_the_reactants_eV": {"covered": {"rev-vdW-DF2": 0.68, "r²SCAN+rVV10": 0.78, "optB88-vdW": 0.84, "RPBE": 0.58, "range": "0.26 eV, 36% of their mean size (0.16 eV without RPBE)"}, "clean": {"rev-vdW-DF2": 0.57, "r²SCAN+rVV10": 0.7, "optB88-vdW": 0.55, "RPBE": 0.46}}, "top_above_the_free_molecule_eV": {"covered": {"r²SCAN+rVV10": -0.51, "optB88-vdW": -0.41, "RPBE": 0.75, "signs": "differ, but only by RPBE's"}, "clean": {"rev-vdW-DF2": -1.03, "r²SCAN+rVV10": -1.13, "optB88-vdW": -0.98, "RPBE": -0.3}}, "rise_of_the_top_from_the_clean_face_eV": {"r²SCAN+rVV10": 0.62, "optB88-vdW": 0.58, "RPBE": 1.05, "signs": "agree"}, "entrance": "PET-MAD pressed the molecule through the layer onto the slab and lifted it off in several ways, and DFT relaxed only the highest point of the lowest one or two, with the height of its centre held and springs that keep its bonds from stretching far, which can raise it. A point whose layer then moved by over 0.8 Å is passed over, so the easiest way in may be lower. It lay 1.7 Å from the slab, and at -0.17 eV against the free molecule in rev-vdW-DF2. So no clear barrier over the gas was seen, but the potential may hide one further in. In rev-vdW-DF2 it takes 0.9 eV/Å to hold it there, so it's on a steep slope, and the top lies elsewhere.", "rates": {"about": "By transition-state theory, at kT/h over the highest in free energy of the top and the two sides, with no tunnelling, diffusion or count of equivalent paths. Where two fragments meet, a constant is per site, and is to be multiplied by both coverages. The adsorbate's atoms vibrate harmonically on a rigid slab, with imaginary modes and those under 50 cm⁻¹ raised to that, which understates the entropy of what is loosely bound. They leave out the layer's own vibrations and the entropy of its arrangements. The products apart have no energy here, so no rise to them is counted.", "°C": [200, 300, 400], "forward": {"rev-vdW-DF2_zero_point_change_to_the_top_eV": -0.05, "rev-vdW-DF2_prefactor_over_the_top_at_300_°C_per_s": "5.6e+12", "log10_rate_constant_per_s": {"rev-vdW-DF2": [6.0, 7.2, 8.1], "r²SCAN+rVV10": [4.9, 6.3, 7.3], "optB88-vdW": [4.3, 5.8, 6.8], "RPBE": [7.0, 8.1, 8.8], "range": [2.7, 2.3, 2.0], "range_without_RPBE": [1.7, 1.4, 1.3]}}, "from_the_gas": {"about": "Of an ideal gas that is trapped at every collision, and then either leaves or takes this step, on 15 sites a nm². It assumes a free way to where the path begins, which may be a ready hole in the layer, so the real chance may be orders of magnitude lower.", "collisions_per_site_and_s_at_10_Pa": [8600.0, 7800.0, 7200.0], "log10_chance_per_collision_if_the_way_in_is_free": {"rev-vdW-DF2": [-0.3, -0.8, -1.1], "r²SCAN+rVV10": [0.0, -0.2, -0.6], "optB88-vdW": [-0.4, -0.9, -1.2], "RPBE": [-12.6, -11.0, -9.9], "range": [12.6, 10.8, 9.3], "range_without_RPBE": [0.4, 0.7, 0.6]}}}, "in_rev-vdW-DF2": {"apart": {"AlH3(N(CH3)3)*": "H to 1 Al"}, "along_the_path": {"before": {"eV_against_the_top_on_the_structures_mesh": -0.36, "parting_Al1–N6_Å": 2.15, "bonded": "Al to 2 Al and 1 Ta; H to 1 Al (×2); H to 1 Ta; Al to a spectator's Br"}, "top": {"eV_against_the_top_on_the_structures_mesh": 0.0, "parting_Al1–N6_Å": 3.57, "bonded": "Al to 3 Al and 1 Ta; H to 1 Al; H to 1 Ta; Al to a spectator's Br"}, "after": {"eV_against_the_top_on_the_structures_mesh": -0.34, "parting_Al1–N6_Å": 4.33, "bonded": "Al to 3 Al and 1 Ta; H to 2 Al; H to 1 Al and 1 Ta; Al to a spectator's Br"}}, "at_the_top": {"bonds_to_the_slab_Å": {"Al1–Al(s)": [2.73, 2.91, 2.99], "Al1–Ta(s)": [2.8], "H16–Al(s)": [1.74], "H17–Ta(s)": [1.85]}, "own_bonds_Å": {"C2–N6": 1.46, "N6–C7": 1.46, "N6–C11": 1.46, "Al1–H15": 1.58, "Al1–H16": 1.7, "Al1–H17": 1.86}, "bader_charge_e": -0.52, "bader_charges_e": {"Al1": 1.74, "C2": 0.34, "N6": -0.95, "C7": 0.33, "C11": 0.33}, "work_function_eV": {"the_layer_alone": 5.25, "with_it": 4.95}, "wavenumbers_cm-1": "48i 40 53 62 96 122 160 196 227 263 284 290 300 387 418 421 461 637 673 822 907 1004 1022 1022 1032 1082 1084 1161 1252 1252 1387 1390 1423 1425 1426 1430 1445 1454 1454 1532 1656 1906 2816 2819 2830 2978 2980 2981 3024 3028 3030", "to_the_nearest_spectators_Å": ["Al1–Br(l) 2.70", "H15–Br(l) 2.72", "H16–Br(l) 2.81"], "structure_Å": "Al1 0.00 0.00 0.16; C2 0.46 -1.03 4.54; H3 -0.53 -1.48 4.38; H4 1.23 -1.78 4.31; H5 0.54 -0.75 5.62; N6 0.62 0.13 3.68; C7 -0.41 1.13 3.96; H8 -0.34 1.50 5.01; H9 -0.30 1.98 3.28; H10 -1.41 0.69 3.81; C11 1.95 0.71 3.85; H12 2.11 1.07 4.89; H13 2.07 1.57 3.17; H14 2.72 -0.03 3.61; H15 -0.21 1.27 1.08; H16 0.59 -1.57 0.42; H17 1.75 0.18 -0.46; Ta(s) 1.35 0.58 -2.23; Al(s) -1.41 0.50 -2.12; Al(s) -0.07 2.74 -0.82; Al(s) -0.41 -2.96 0.14; Br(l) -2.13 -1.07 1.43; Br(l) 1.18 3.62 1.14; Br(l) 0.38 -3.75 2.17"}}, "notes": ["AlH3(N(CH3)3)* is bound differently on the clean face (Al to 4 Al and 1 Ta; H to 1 Al (×3)), so the two faces' values are of unlike states.", "In RPBE the reactant lies above the free molecule at this structure, so barriers and rates from that state mean little there."], "notes_on_the_results": {"doubts": ["AlH3(N(CH3)3)*, with the layer, moves an atom of the slab by about 1.83 Å, so it doesn't simply lie on the face as that was cut.", "The top, with the layer, moves an atom of the slab by about 1.75 Å, so it doesn't simply lie on the face as that was cut."]}, "run_times": ["a search for a fragment's layers with the learned potential PET-MAD (100 atoms): 2,437 s on 16 vCPUs (AMD EPYC).", "anneals by molecular dynamics, and relaxations with a learned potential, and not DFT (94 atoms): 85 s on one shared H100.", "relaxations with a learned potential, and not DFT (94 atoms): 1 s on one shared H100.", "rev-vdW-DF2 relaxation of a slab in our DFT code, 5 runs (94 atoms): 61 to 130 s each on 16 vCPUs (AMD EPYC).", "rev-vdW-DF2 single point on a slab in our DFT code, with a search for lower electronic states, 4 runs (94 to 111 atoms): 32 to 973 s each on 16 vCPUs (AMD EPYC, Intel Xeon).", "a search for a fragment's poses with the learned potential PET-MAD (101 atoms): 1,610 s on 16 vCPUs (AMD EPYC).", "a search for a step's saddles with the learned potential PET-MAD, 2 runs (101 to 111 atoms): 1,665 to 4,060 s each on 16 vCPUs (AMD EPYC).", "a search for a fragment's poses among spectators with the learned potential PET-MAD (111 atoms): 1,659 s on 16 vCPUs (AMD EPYC).", "rev-vdW-DF2 search for a saddle and its ends in our DFT code, with the learned potential PET-MAD choosing the steps (111 atoms): 522 s on 16 vCPUs (AMD EPYC).", "r²SCAN+rVV10 single point on a slab in our DFT code, with a search for lower electronic states, 2 runs (94 to 111 atoms): 197 to 236 s each on 16 vCPUs (AMD EPYC, Intel Xeon).", "optB88-vdW single point on a slab in our DFT code, with a search for lower electronic states, 2 runs (94 to 111 atoms): 83 to 95 s each on 16 vCPUs (Intel Xeon).", "RPBE single point on a slab in our DFT code, with a search for lower electronic states, 2 runs (94 to 111 atoms): 56 to 71 s each on 16 vCPUs (Intel Xeon).", "rev-vdW-DF2 force constants of an adsorbate by finite differences in our DFT code, 3 runs (111 atoms): 663 to 1,719 s each on 16 vCPUs (AMD EPYC, Intel Xeon)."]}